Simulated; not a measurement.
{"molecule": "Ti(OEt)", "what": "The cross section and rate for the ionisation of ethoxotitanium by electrons, with its polarisability, in the gas", "formula": "C2H5OTi", "ligands": {"OEt": "ethoxo"}, "about": "Each species is calculated as one molecule in vacuum, in its lowest form found. Molecules are chosen to fill series, and some have never been made.", "series": ["The ions of M(OEt), in the gas", "The ions of TiX, in the gas", "The ions of TiClₙ(OEt), in the gas", "The ions of Ti(OEt)ₙ, in the gas"], "method": {"structure": "The lowest form found of the neutral, a quartet, from starts that the learned potential OrbMol-v2 proposed. It was relaxed in ωB97X-D3(BJ), in PySCF.", "cross_section": "The binary-encounter-Bethe (BEB) model of Kim and Rudd (Phys. Rev. A 50, 3954), a formula with no fitted constant, on the binding and kinetic energies of Hartree–Fock orbitals from PySCF 2.15.1. Those are in def2-TZVP. The level with the largest share (66%) of the orbital that ωB97X-D3(BJ)'s ion lacks is moved to ωB97M-V's vertical ionisation energy, as is any that lies above that, and the others keep Hartree–Fock's energies, which are often too deep. The rates depend strongly on those levels, so they're rougher than the peak. It's the total over all the ions that a collision gives, but leaves out excitation followed by autoionisation. Orbitals of like energies are listed together. Atoms beyond Ne have that basis uncontracted, and SBKJC core potentials, after Huo and Kim (Chem. Phys. Lett. 319, 576). Ionisation from those cores is left out.", "on_G₀W₀'s_levels": "The same sum, on ωB97X-D3(BJ)'s orbitals in that basis, with their binding energies from PySCF's G₀W₀ (density-fitted, by analytic continuation), and with no level moved. Each estimates a band of the photoelectron spectrum, without spin–orbit coupling, though beyond about 20 eV a real band often breaks up into satellites. Levels that DFT puts deeper than 40 eV only keep DFT's energies, and are marked so. A level's make-up is Löwdin's, in the free atoms' orbitals. Each spin has levels of its own, which only roughly stand for the ion's multiplets.", "dipole_and_polarisability": "ωB97M-V without its VV10 term, in PySCF, with all electrons in x2c-TZVPPall and diffuse functions. The polarisability is the electronic part alone, from the dipole in small static fields."}, "checks_against_measurements": ["On 1 measured peak cross section of a transition metal's compound, BEB on Hartree–Fock's levels is off by 0.30 Å² (2.0%), but that is too few to judge. BEB on G₀W₀'s levels is off by 9.7%.", "The rates, and the cross sections away from the peak, aren't checked.", "On 23 measured first photoelectron bands of transition metals' compounds (mostly closed shells), G₀W₀ is off by a mean of 0.25 eV (2.6%) and at most 0.7 eV, which passes the limit of 5% that was set beforehand. Their deeper levels aren't checked.", "On 16 measured polarisabilities (of hydrides, halides, three metallocenes and OsO4), ωB97M-V is off by a mean of 0.31 Å³ (3.6%), which passes the limit of 6% that was set beforehand, as do its trends. It had no case like this one, so this counts as unchecked."], "doubts": ["Some of these results are doubtful; see the notes after them."], "vertical_ionisation_energy_eV": {"ωB97M-V": 6.15, "PBE0-D3(BJ)": 6.23, "r²SCAN-D4": 6.15, "B2GP-PLYP-D3(BJ)": 6.14, "CCSD(T)": 6.15}, "Hartree–Fock_orbitals_[binding_eV,kinetic_eV,electrons]": [[6.3, 9.7, 1], [9.6, 87.5, 1, "moved to the ionisation energy"], [9.7, 88.5, 1], [11.1, 50.9, 2], [11.6, 61.3, 2], [13.9, 33.7, 4], [15.2, 44.2, 2], [16.6, 42.1, 2], [16.9, 28.6, 2], [22.1, 40.5, 2], [26.8, 40.3, 2], [34.7, 70.3, 2], [45.2, 64.9, 2], [46.7, 63.7, 1], [50.2, 64.7, 3], [76.0, 36.6, 1], [79.7, 36.7, 1], [305.5, 436.0, 4], [557.6, 794.4, 2]], "BEB_cross_section_Å²": {"8 eV": 0.829, "10 eV": 1.68, "12 eV": 2.46, "15 eV": 3.76, "20 eV": 6.08, "30 eV": 9.14, "50 eV": 11.5, "70 eV": 11.9, "100 eV": 11.6, "200 eV": 9.26, "500 eV": 5.52, "1000 eV": 3.38}, "its_peak": {"eV": 71, "Å²": 11.9}, "BEB_rate_coefficient_for_Maxwellian_electrons_m³_per_s": {"kT = 2 eV": {"value": 1.9e-15, "with_the_methods'_highest_and_lowest_ionisation_energies": [1.9e-15, 1.9e-15]}, "kT = 3 eV": {"value": 7.8e-15, "with_the_methods'_highest_and_lowest_ionisation_energies": [7.7e-15, 7.8e-15]}, "kT = 5 eV": {"value": 2.9e-14, "with_the_methods'_highest_and_lowest_ionisation_energies": [2.9e-14, 2.9e-14]}, "kT = 10 eV": {"value": 1.1e-13, "with_the_methods'_highest_and_lowest_ionisation_energies": [1.1e-13, 1.1e-13]}}, "on_G₀W₀'s_levels": {"G₀W₀_levels_[binding_eV,kinetic_eV,electrons,make-up]": [[6.5, 16.7, 1, "84% Ti 4s"], [6.8, 95.0, 2, "86% Ti 3d"], [10.1, 55.2, 4, "61% O 2p"], [13.2, 33.7, 4, "48% C 2p, 36% H 1s"], [14.0, 43.8, 2, "55% C 2p, 31% O 2p"], [15.4, 43.7, 2, "38% C 2p, 36% O 2p"], [15.8, 28.0, 2, "59% C 2p, 25% H 1s"], [19.9, 42.0, 2, "31% H 1s, 30% C 2s"], [23.6, 42.0, 2, "49% C 2s, 27% H 1s"], [29.5, 70.0, 2, "61% O 2s"], [40.4, 64.5, 2, "100% Ti 3p", "DFT's"], [41.7, 63.4, 1, "97% Ti 3p", "DFT's"], [43.0, 64.4, 3, "99% Ti 3p", "DFT's"], [66.1, 36.4, 1, "99% Ti 3s", "DFT's"], [68.1, 36.6, 1, "99% Ti 3s", "DFT's"], [279.7, 435.5, 4, "99% C 1s", "DFT's"], [521.7, 793.8, 2, "100% O 1s", "DFT's"]], "BEB_cross_section_Å²": {"8 eV": 0.6, "10 eV": 1.39, "12 eV": 2.39, "15 eV": 3.93, "20 eV": 6.61, "30 eV": 10.1, "50 eV": 12.7, "70 eV": 13.3, "100 eV": 12.9, "200 eV": 10.3, "500 eV": 6.12, "1000 eV": 3.74}, "its_peak": {"eV": 72, "Å²": 13.3}, "BEB_rate_coefficient_for_Maxwellian_electrons_m³_per_s": {"kT = 2 eV": 1.6e-15, "kT = 3 eV": 7.3e-15, "kT = 5 eV": 3e-14, "kT = 10 eV": 1.1e-13}, "agreement": "Its first level, at 6.47 eV, is 5% above ωB97M-V's vertical ionisation energy. Its peak is 11% above that on Hartree–Fock's levels, and its rate at kT = 3 eV is 6% below theirs."}, "in_ωB97M-V": {"dipole_moment_D": 0.79, "mean_polarisability_Å³": 19.2}, "atoms_in_ωB97X-D3(BJ)_Å": "Ti 0.000 0.000 0.000; C -3.627 1.456 -0.043; C -2.344 2.145 0.402; O -1.247 1.287 0.325; H -3.826 0.584 0.584; H -4.479 2.139 0.029; H -3.538 1.121 -1.080; H -2.162 3.029 -0.224; H -2.455 2.499 1.436", "notes_on_the_results": {"doubts": ["The methods disagree on the spin of Ti(OEt): the doublet is lower in ωB97M-V, by up to 0.07 eV. The relaxed Ti(OEt) is taken as the quartet in every method."]}, "run_times": ["ωB97X-D3(BJ) relaxations of a neutral species, with its vibrations, and its single points in four functionals and with spin–orbit coupling, and its ions at that structure, its Hartree–Fock orbitals and its dipole in small fields, in PySCF (9 atoms): 1,314 s on 4 vCPUs (Intel Xeon).", "ωB97X-D3(BJ) single points of a neutral and its cation, with the neutral's Hartree–Fock orbitals and G0W0 levels, in PySCF (9 atoms): 136 s on 4 vCPUs (Intel Xeon)."]}